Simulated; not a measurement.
{"material": "amorphous Fe₇₃Co₁₆B₁₁", "nominal_atomic_percent": {"B": 11.0, "Co": 16.0, "Fe": 73.0}, "how_its_cells_were_made": "The learned potential PET-OMat-S 1.0 cooled 4 melts of about 100 atoms (starting temperature 2600 to 3000 K) at 70 to 82 K/ps, with its pressure corrected to DFT's, to 45% of their starting temperature, and then to 300 K in a few ps. VASP, in r²SCAN at one k-point, with collinear spin from a ferromagnetic start, then relaxed each glass's atoms and volume at 0 K. So fast a quench leaves more disorder than a real glass has, and the composition may really crystallise or unmix.", "cell": "Number 2 of 4. One cell's values scatter about the glass's.", "atoms_in_the_cell": {"B": 11, "Co": 17, "Fe": 75}, "structure": {"method": "A learned potential's quench, relaxed in r²SCAN by VASP.", "cubic_cell_side_angstrom": 10.473, "positions_angstrom": {"B": [[1.03, 1.01, 2.07], [8.81, 6.0, 2.47], [2.9, 7.23, 3.69], [7.28, 10.26, 4.04], [9.7, 4.98, 7.3], [5.91, 1.02, 5.02], [7.64, 3.86, 4.12], [7.7, 1.37, 7.58], [1.09, 4.96, 2.63], [1.06, 3.77, 4.04], [10.36, 8.45, 4.96]], "Co": [[1.84, 8.04, 5.44], [6.24, 8.25, 7.18], [10.24, 8.67, 7.08], [1.91, 5.66, 4.41], [6.57, 6.94, 5.21], [4.37, 4.72, 7.34], [1.7, 1.1, 8.95], [5.58, 1.64, 1.43], [0.21, 3.12, 8.68], [4.02, 0.96, 10.34], [1.99, 10.29, 0.67], [3.69, 0.73, 5.35], [1.41, 1.88, 6.57], [4.59, 2.5, 3.92], [2.36, 5.77, 6.86], [4.74, 7.6, 2.81], [2.56, 8.5, 1.95]], "Fe": [[10.45, 0.15, 5.34], [2.71, 3.58, 2.8], [8.27, 4.95, 5.82], [4.48, 2.96, 9.11], [0.39, 9.49, 9.29], [8.8, 7.03, 4.34], [8.62, 7.81, 1.6], [4.63, 9.64, 1.26], [5.19, 5.68, 1.25], [6.91, 5.9, 3.13], [1.52, 1.73, 4.14], [3.46, 9.2, 4.18], [5.61, 5.3, 9.44], [6.33, 1.11, 9.48], [2.69, 6.07, 1.86], [6.35, 7.9, 0.91], [9.54, 3.83, 0.13], [3.08, 5.54, 9.5], [7.01, 2.65, 5.69], [8.19, 0.71, 5.66], [6.41, 5.81, 7.25], [6.85, 8.37, 3.3], [0.11, 6.47, 5.95], [5.34, 0.16, 3.27], [8.51, 3.9, 2.27], [4.06, 3.58, 0.92], [5.47, 9.32, 9.21], [1.72, 10.04, 7.05], [3.9, 9.09, 6.84], [8.32, 4.96, 8.82], [2.39, 3.55, 8.06], [9.08, 2.9, 6.99], [7.66, 5.67, 0.67], [4.27, 5.33, 3.53], [3.04, 3.81, 5.37], [5.68, 9.29, 5.19], [4.41, 7.11, 8.19], [9.56, 2.71, 4.62], [1.43, 7.45, 0.09], [7.06, 7.3, 9.22], [8.03, 1.84, 1.07], [7.31, 10.19, 1.85], [9.93, 0.75, 7.81], [8.17, 8.9, 5.66], [9.6, 0.99, 2.89], [8.03, 9.64, 8.03], [5.98, 0.41, 7.04], [1.57, 4.48, 0.46], [7.25, 1.84, 3.46], [6.73, 3.52, 0.04], [4.69, 2.5, 6.54], [2.05, 2.23, 0.5], [0.57, 7.32, 3.1], [0.25, 3.04, 2.16], [8.45, 9.84, 10.3], [6.65, 3.35, 7.94], [0.65, 4.11, 6.13], [3.8, 0.8, 7.97], [5.73, 4.53, 5.19], [9.48, 7.49, 9.67], [10.32, 1.22, 0.17], [1.71, 7.66, 8.0], [2.99, 9.31, 9.28], [9.89, 5.01, 3.91], [10.4, 9.4, 1.37], [8.58, 7.0, 7.29], [8.5, 2.13, 9.27], [4.16, 6.84, 5.61], [1.21, 9.79, 3.5], [4.06, 7.5, 0.13], [6.11, 3.73, 2.47], [10.32, 5.89, 1.18], [0.57, 5.52, 8.77], [9.16, 9.29, 3.51], [3.18, 0.94, 2.49]]}}, "density": {"method": "The volume that VASP's r²SCAN gave after the learned potential's quench.", "known_error": "Against 31 measured amorphous metals it was 3% high on average, and its root-mean-square error in a change was 9%.", "g_per_cm3": 7.67}}